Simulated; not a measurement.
{"material": "amorphous Ge₄₈Te₅₂", "family": "selector and phase-change alloys", "design": {"base": "Te", "second": "Ge", "second_percent": 48, "third": null, "third_percent": 0, "fourth": null, "fourth_percent": 0}, "nominal_atomic_percent": {"Ge": 48.0, "Te": 52.0}, "method": "One cell of this glass, which learned potentials quenched from the melt and DFT then relaxed. One cell's values scatter about the glass's. The melts were cooled under a load, which was chosen to bring six trial glasses near their measured densities. So fast a quench leaves more disorder than a real glass has, and the composition may really crystallise or unmix. VASP then calculated the cells in r²SCAN+rVV10 at one k-point, without spin. A cell counts as relaxed if no force is over 0.15 eV/Å. A learned potential proposes how the ions follow a strain or a field, and directions in which it slides are pinned. That can leave one cell's modulus a fifth too high. The moduli are Voigt's averages, an upper bound. Neighbours are counted within 0.4 Å of the sum of their covalent radii but not across four-membered rings, and their means are over the atoms. The mean bond length averages each kind of bond's median. The formation energy is from the elements' crystals and molecules, whose runs had their own cutoff and k-meshes, with no correction. The electrons' responses are plain r²SCAN's. The spectrum is of independent electrons on a finer mesh, with the empty bands raised by HSE06's shift. Tauc's line is fitted where α is 100,000 to 400,000 per cm. The index is at 1550 nm, from that spectrum alone. The index leaves out the defects' absorption, below the Tauc gap or under 0.25 eV in r²SCAN. A nearly gapless cell's index can be a fifth from the others'.", "check_against_measurements": {"summary": "Against measurements on chalcogenide films and glasses, this method's mean error, and its root-mean-square error in a change, were: density 3% low and 4% (32 cases, and 1 with no value); Young's modulus 14% low and 20% (32 cases); index 7% high and 11% (18 cases); dielectric constant κ 4% high and 24% (8 cases, and 2 with no value); Tauc gap 22% low and 29% (27 cases). Over amorphous materials of all sorts, they were 1% high and 2% for 50 bond lengths, and 1% high and 13% for 53 coordination numbers. Between like materials the Tauc gap did no better than predicting no change. There were too few cases to judge dielectric constant κ. No formation energy or thermal conductivity was compared.", "properties": {"density": {"bar": "met", "least_change_taken_as_resolved": "10%"}, "Young's modulus": {"bar": "missed, with an error in a change of 20%, against a bar of 13% and 44% for predicting no change", "least_change_taken_as_resolved": "22%"}, "refractive index": {"bar": "missed, with an error in a change of 11%, against a bar of 3.5% and 22% for predicting no change", "least_change_taken_as_resolved": "13%"}, "mean bond length": {"bar": "missed, with an error in a change of 2.7% among films, against a bar of 2% and 22% for predicting no change", "least_change_taken_as_resolved": "4%"}, "mean coordination number": {"bar": "missed, with an error in a change of 13% (15% among films), against a bar of 10% and 69% for predicting no change", "least_change_taken_as_resolved": "17%"}}, "failed": {"Tauc gap, between like materials": "an error in a change of 29%, against a bar of 9% and 24% for predicting no change"}}, "atoms_in_the_cell": {"Ge": 48, "Te": 52}, "density_g_per_cm3": 5.367, "youngs_modulus_gpa": 27.519, "mean_coordination": 2.98, "mean_bond_length_angstrom": 2.706, "formation_energy_ev_per_atom": 0.067, "refractive_index": 4.813, "bulk_modulus_gpa": 19.944, "shear_modulus_gpa": 10.834, "electronic_dielectric_constant": 18.582, "hse06_gap_between_levels_at_gamma_ev": 0.801, "failures": [], "structure_from_the_learned_potential": {"cubic_cell_side_angstrom": 14.408, "positions_angstrom": {"Ge": [[3.585, 9.3, 7.986], [8.569, 13.505, 7.824], [6.434, 7.53, 10.065], [10.831, 7.447, 8.894], [8.944, 5.719, 5.215], [6.266, 7.758, 3.241], [9.565, 5.709, 12.547], [8.009, 3.774, 1.499], [13.061, 5.351, 4.265], [7.212, 13.055, 0.643], [12.548, 3.422, 7.873], [5.876, 6.042, 13.371], [8.389, 11.026, 10.893], [2.181, 2.36, 9.185], [1.729, 13.302, 2.882], [10.951, 13.993, 0.455], [2.297, 7.644, 4.623], [4.462, 8.199, 1.231], [14.362, 13.257, 10.336], [10.175, 11.963, 4.04], [14.265, 3.019, 3.805], [11.779, 1.353, 9.224], [4.097, 4.546, 14.145], [6.592, 10.246, 2.982], [0.672, 6.847, 0.677], [3.715, 0.632, 5.281], [4.548, 11.823, 10.391], [11.622, 3.913, 1.407], [2.177, 0.093, 10.208], [3.241, 2.621, 6.897], [4.664, 12.302, 12.909], [7.796, 9.273, 6.384], [12.6, 12.617, 1.675], [11.921, 8.801, 11.96], [2.148, 3.752, 12.784], [14.145, 10.916, 5.113], [12.604, 1.356, 14.18], [12.579, 14.238, 7.337], [8.674, 3.883, 8.856], [13.435, 5.027, 12.512], [5.602, 1.735, 12.085], [0.092, 12.097, 12.581], [12.434, 10.879, 13.173], [5.17, 5.955, 6.786], [7.055, 2.832, 5.754], [4.395, 11.406, 2.889], [10.125, 9.603, 7.517], [0.858, 6.166, 7.803]], "Te": [[13.592, 13.405, 3.948], [14.206, 7.541, 3.408], [12.642, 6.142, 6.76], [12.615, 10.085, 1.228], [5.699, 2.578, 0.399], [1.962, 10.318, 12.96], [7.826, 6.389, 0.661], [7.992, 10.615, 0.834], [12.116, 7.037, 13.854], [14.181, 12.176, 7.457], [5.038, 8.635, 5.561], [10.393, 14.071, 5.814], [10.91, 4.767, 10.172], [3.236, 12.261, 5.1], [2.261, 4.976, 5.731], [4.897, 8.381, 12.927], [4.201, 13.802, 8.715], [8.856, 8.303, 4.075], [2.468, 9.906, 1.877], [5.657, 3.208, 7.929], [10.433, 12.463, 12.813], [2.223, 10.571, 10.106], [6.579, 4.823, 4.124], [9.387, 8.453, 11.186], [10.714, 5.833, 2.928], [7.083, 13.655, 12.529], [9.625, 3.126, 6.363], [8.87, 0.192, 1.926], [4.788, 13.59, 1.512], [14.211, 4.238, 0.754], [3.266, 0.264, 12.647], [11.985, 1.798, 2.861], [13.254, 8.43, 9.815], [13.236, 1.065, 11.422], [6.379, 10.406, 9.063], [7.596, 11.708, 4.968], [10.307, 11.77, 9.039], [0.179, 4.004, 9.548], [6.309, 0.696, 4.581], [3.857, 3.663, 10.71], [1.19, 8.862, 6.746], [3.868, 6.891, 9.127], [7.82, 6.588, 7.813], [7.11, 4.906, 11.388], [2.425, 1.506, 3.103], [0.184, 13.751, 0.251], [1.414, 6.306, 12.299], [9.244, 0.983, 9.738], [14.188, 1.76, 6.304], [3.176, 5.862, 1.803], [10.072, 3.225, 13.819], [11.578, 9.932, 5.302]]}}, "structure_relaxed_by_dft": {"cubic_cell_side_angstrom": 14.63, "positions_angstrom": {"Ge": [[3.358, 9.571, 8.095], [8.749, 13.628, 8.039], [6.316, 7.957, 10.279], [11.12, 7.45, 9.256], [9.121, 5.865, 5.409], [6.039, 8.37, 3.41], [9.679, 5.725, 12.832], [8.115, 3.832, 1.524], [13.251, 5.21, 4.402], [7.285, 13.434, 0.662], [13.045, 3.244, 8.138], [6.051, 6.236, 13.47], [8.595, 11.141, 11.084], [2.445, 2.403, 9.289], [1.536, 13.379, 2.912], [11.097, 14.227, 0.392], [2.181, 7.645, 4.864], [4.652, 8.19, 1.201], [0.214, 13.361, 10.383], [10.216, 12.124, 4.136], [14.559, 2.993, 3.722], [11.954, 1.151, 9.266], [4.198, 4.774, 14.286], [6.506, 10.751, 3.065], [0.77, 6.855, 0.76], [3.774, 0.524, 5.399], [4.687, 12.07, 10.623], [11.84, 4.056, 1.356], [2.385, 0.138, 10.348], [3.438, 2.676, 6.934], [4.858, 12.658, 13.121], [7.905, 9.488, 6.305], [12.797, 12.86, 1.603], [12.109, 8.909, 12.237], [2.233, 3.907, 12.969], [14.207, 10.972, 5.078], [12.743, 1.389, 14.296], [12.75, 14.343, 7.302], [8.821, 4.185, 8.903], [13.642, 5.186, 12.791], [5.694, 1.888, 12.198], [0.14, 12.292, 12.744], [12.675, 11.035, 13.375], [5.339, 6.058, 6.976], [7.193, 2.856, 5.791], [4.337, 11.812, 2.782], [10.2, 9.54, 7.624], [0.835, 6.213, 8.045]], "Te": [[13.644, 13.53, 3.976], [14.399, 7.453, 3.608], [12.76, 5.716, 7.04], [12.94, 10.315, 1.242], [5.767, 2.734, 0.284], [2.094, 10.546, 13.24], [7.869, 6.476, 0.706], [7.972, 10.928, 0.966], [12.288, 7.123, 14.143], [14.242, 12.188, 7.491], [5.219, 8.807, 5.883], [10.469, 14.208, 5.952], [11.113, 4.832, 10.45], [3.054, 12.265, 5.017], [2.16, 4.967, 5.952], [5.41, 8.653, 12.748], [4.507, 14.054, 8.949], [8.634, 8.316, 3.962], [2.656, 10.018, 1.766], [5.849, 3.188, 8.023], [10.539, 12.493, 13.117], [2.34, 10.84, 10.325], [6.842, 4.965, 4.267], [9.572, 8.542, 11.423], [10.928, 5.775, 3.092], [7.268, 13.967, 12.729], [9.746, 3.191, 6.45], [9.049, 0.282, 1.924], [4.824, 14.08, 1.552], [14.513, 4.251, 0.73], [3.361, 0.387, 12.812], [12.244, 1.84, 2.705], [13.497, 8.561, 10.122], [13.382, 0.872, 11.415], [6.461, 10.571, 9.287], [7.623, 11.978, 5.146], [10.463, 11.762, 9.162], [0.379, 3.957, 9.773], [6.224, 0.985, 4.272], [3.993, 3.843, 10.906], [0.977, 8.975, 6.935], [3.852, 7.132, 9.188], [7.986, 6.683, 7.864], [7.319, 4.861, 11.615], [2.374, 1.309, 3.212], [0.146, 14.06, 0.149], [1.4, 6.472, 12.544], [9.445, 0.964, 9.819], [14.317, 1.708, 6.323], [3.257, 5.921, 1.876], [10.144, 3.275, 14.079], [11.53, 9.979, 5.325]]}}, "run_times": ["melt and quench on a learned NEP in LAMMPS, and an anneal on PET-MAD-S 1.6, 6 runs (100 atoms): 941 to 1,327 s each on 4 vCPUs (AMD EPYC).", "r²SCAN+rVV10 relaxation in VASP, 6 runs (100 atoms): 677 to 1,501 s each on 16 vCPUs (AMD EPYC, Intel Xeon).", "r²SCAN response to a field in VASP (100 atoms): 2,201 s on 16 vCPUs (AMD EPYC).", "r²SCAN+rVV10 force constants in VASP (100 atoms): 415 s on 16 vCPUs (AMD EPYC).", "r²SCAN+rVV10 elastic constants in VASP, 6 runs (100 atoms): 776 to 1,360 s each on 16 vCPUs (AMD EPYC, Intel Xeon).", "HSE06 levels in VASP, 4 runs (100 atoms): 151 to 195 s each on 16 vCPUs (AMD EPYC, Intel Xeon).", "r²SCAN optical spectrum in VASP, 4 runs (100 atoms): 371 to 594 s each on 16 vCPUs (AMD EPYC, Intel Xeon).", "r²SCAN response to a field in VASP, with no result, 3 runs: 56 to 70 s each on 16 vCPUs (AMD EPYC, Intel Xeon)."]}